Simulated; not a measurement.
{"material": "amorphous In₃₈Ga₃₅Sn₂₇ oxide", "nominal_atomic_percent": {"Ga": 13.28, "In": 14.42, "O": 62.05, "Sn": 10.25}, "how_its_cells_were_made": "The learned potential PET-MAD-S 1.6 cooled 6 melts of about 101 atoms (starting temperature 3800 to 4000 K) at 83 to 87 K/ps, with its pressure corrected to DFT's, to 45% of their starting temperature, and then to 300 K in a few ps. VASP, in r²SCAN+rVV10 without spin, then relaxed each glass's atoms and volume at 0 K. Springs kept the hot anions from pairing. So fast a quench leaves more disorder than a real glass has, and the composition may really crystallise or unmix.", "cell": "Number 6 of 6. One cell's values scatter about the glass's.", "atoms_in_the_cell": {"Ga": 14, "In": 14, "O": 62, "Sn": 10}, "structure": {"method": "A learned potential's quench, last relaxed in r²SCAN+rVV10 by our DFT code.", "cubic_cell_side_angstrom": 10.743, "positions_angstrom": {"Ga": [[3.62, 2.11, 9.77], [2.51, 3.78, 4.25], [0.34, 3.75, 9.33], [9.6, 5.79, 4.16], [8.61, 1.24, 2.07], [5.5, 8.65, 0.7], [2.6, 9.09, 0.6], [9.39, 4.28, 0.96], [4.66, 8.73, 3.57], [7.45, 1.27, 4.71], [0.56, 10.57, 2.42], [9.21, 7.52, 7.6], [5.48, 2.56, 6.84], [2.59, 2.43, 7.33]], "In": [[8.0, 9.17, 3.26], [1.92, 6.42, 2.66], [3.04, 8.94, 7.91], [6.92, 4.1, 9.4], [1.6, 2.67, 1.52], [6.15, 4.12, 3.93], [8.76, 3.96, 6.68], [6.29, 9.52, 6.77], [0.83, 0.21, 9.69], [9.0, 1.63, 9.62], [6.97, 6.7, 5.5], [1.04, 5.54, 6.79], [9.3, 10.66, 6.79], [0.53, 7.01, 10.28]], "O": [[10.25, 8.75, 6.72], [6.18, 8.23, 2.53], [7.45, 7.72, 7.2], [8.02, 5.12, 0.05], [9.79, 5.87, 7.15], [2.01, 7.52, 6.42], [3.18, 3.26, 0.36], [6.18, 0.92, 7.32], [6.11, 2.42, 5.03], [9.56, 10.61, 10.67], [2.65, 4.97, 5.66], [3.99, 8.11, 10.45], [3.4, 7.38, 3.85], [10.43, 4.2, 5.15], [4.15, 9.61, 1.74], [6.64, 10.09, 0.22], [5.73, 2.77, 1.92], [4.58, 0.86, 10.69], [1.84, 6.02, 8.99], [9.49, 10.41, 2.59], [9.15, 5.43, 2.38], [0.14, 4.93, 0.05], [9.56, 7.76, 9.4], [1.32, 7.86, 1.26], [1.64, 2.28, 5.05], [4.03, 4.26, 3.37], [5.36, 5.44, 5.45], [7.82, 10.06, 8.55], [0.3, 1.67, 2.73], [8.77, 8.11, 1.42], [0.44, 6.98, 4.23], [4.22, 3.06, 8.28], [1.69, 9.0, 9.51], [8.45, 7.4, 4.24], [1.76, 9.8, 3.62], [3.8, 1.95, 6.03], [5.18, 4.96, 10.21], [1.25, 3.63, 7.74], [10.62, 0.1, 5.13], [2.42, 10.04, 6.16], [8.95, 2.53, 0.85], [8.61, 2.27, 3.61], [0.65, 2.28, 10.41], [7.97, 4.93, 4.91], [3.27, 5.89, 0.99], [4.16, 6.97, 7.81], [10.36, 0.92, 8.2], [8.85, 1.92, 6.07], [6.95, 0.46, 2.73], [6.97, 2.04, 9.77], [6.13, 5.44, 2.28], [1.39, 4.36, 2.85], [3.17, 1.57, 2.83], [2.53, 1.08, 8.67], [7.68, 10.23, 5.27], [6.74, 7.53, 10.59], [5.28, 8.21, 5.41], [1.63, 10.67, 0.92], [4.94, 9.63, 8.36], [4.71, 10.55, 4.08], [6.75, 3.9, 7.38], [9.27, 3.59, 8.77]], "Sn": [[3.73, 6.24, 9.68], [0.9, 8.87, 5.25], [7.56, 6.51, 1.44], [8.32, 9.05, 10.37], [2.95, 0.62, 4.68], [4.97, 0.89, 2.1], [10.4, 2.14, 4.63], [3.83, 6.64, 5.76], [4.56, 4.38, 1.4], [6.03, 0.34, 9.28]]}}, "density": {"method": "The volume that VASP's r²SCAN+rVV10 gave after the learned potential's quench.", "known_error": "It was 4% from the measured density (root mean square) in 45 oxide glasses and dense films.", "g_per_cm3": 6.38}, "thermal_conductivity": {"method": "Calculated by the harmonic theory of Allen and Feldman, in r²SCAN+rVV10 without spin, by our plane-wave PAW DFT code. That relaxed the cell's atoms again at its volume, to 0.003 eV/Å, and found its force constants by perturbation theory, at 500 eV and Γ. They were interpolated to 4×4×4 wavevectors, with the long-ranged forces of the Born charges. A mode's diffusivity sums its couplings to the others by the heat flux, and we gave that sum's delta function a Gaussian's standard deviation of 1.1 meV, which is four spacings of the lower half of the modes. The modes have Bose–Einstein statistics, and the structure is frozen at every temperature. Anharmonicity, the long free paths of sound waves, any electrons' heat and a film's interfaces are left out.", "known_error": "It usually reads low, and it failed its check on films. For about 55 bulk oxide glasses at room temperature, it gave a median 0.8 of the measured value, and 0.65 to 1.1 for eight in ten. About a quarter of those were measured as diffusivities, which we multiplied by our own heat capacities. For 19 oxide and nitride films the median was 0.8 too, but that range was 0.5 to 1.6, and it predicted the changes between one laboratory's films no better than assuming none. In–Zn and In–Ga–Zn oxides read 0.45 to 0.75, and no oxide of Hf or Zr could be checked. Other temperatures are nearly unchecked, and the cold values can be much lower still, as Si₃N₄'s was at 100 K.", "at_300_k_w_per_m_k": 0.818, "along_x_y_and_z_at_300_k_w_per_m_k": [0.821, 0.791, 0.843], "by_temperature_w_per_m_k": {"100 K": 0.443, "150 K": 0.591, "200 K": 0.695, "250 K": 0.768, "300 K": 0.818, "400 K": 0.881, "500 K": 0.915, "600 K": 0.935}}, "dielectric_response": {"method": "Perturbation theory in r²SCAN+rVV10 by our DFT code, on a shifted 2×2×2 mesh, with the ions' part from the harmonic modes at Γ. One soft mode can dominate that part in a cell.", "known_error": "These weren't themselves checked against measurements. In 356 oxide cells both constants were a median 2% above those of a method in VASP, whose static constant erred by about 25% against measured oxides. That one was 1.6 to 1.8 times too high for five of nine films with much La or Zr, and only 0.4 to 0.6 of the four highest measured constants, those of Nb₂O₅, SrTa₂O₆, LaLuO₃ and a bismuth borate.", "electronic_dielectric_constant": 4.22, "static_dielectric_constant": 15.9, "mean_born_charges_e": {"Ga": 3.0, "In": 3.3, "O": -2.08, "Sn": 4.06}}, "run_times": ["r²SCAN+rVV10 relaxation, perturbation theory with a field and Allen–Feldman sums in our DFT code (100 atoms): 619 s on 16 vCPUs (AMD EPYC)."]}